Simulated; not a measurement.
{"series": "Ions by the loss of Me from MMe3(AsH3), in the gas", "what_changes": "the central atom, M", "about": "These values are gathered from the members' own records, and the series may have further members that aren't given here. A pair of members is compared in the methods that have both. The methods disagree on it if two put it in opposite orders, each by more than any stated margin, and it's otherwise too close to tell if one is within that margin. Signs are counted likewise. A percentage is null where the mean size is within the margin. Agreement between methods doesn't show that they're right.", "quantities": [{"quantity": "the threshold at 0 K of dissociative attachment, with the electron on what is lost, in eV"}, {"quantity": "the threshold at 0 K of dissociative ionisation, in eV", "methods_and_checks": ["A threshold is the least energy that an electron has to bring for the parts at rest, with no barrier or resonance calculated, and a negative one means that the step gives out energy. Single points in PySCF, in a triple-zeta basis with diffuse functions (quadruple zeta for CCSD(T)), on ωB97X-D3(BJ) structures, with a shared spin–orbit shift and, unless the value is vertical, zero-point energy. A member may never have been made. Each ion has the lowest form that any start reached. Other isomers weren't searched for, and may lie lower. The check that follows covers only the members that are marked as within it. On 16 measured thresholds of dissociative ionisation (of halomethanes, three hydrides and three carbonyls), ωB97M-V is off by a mean of 0.25 eV (2.1%), which passes the limit of 3% that was set beforehand, as do its trends."], "members": [{"member": "e⁻ + BMe3(AsH3) → BMe2(AsH3)⁺ + CH3 + 2 e⁻", "note": "BMe3(AsH3) has its AsH3 only loosely held, 3.4 Å from B at the nearest, with no true bond.", "ωB97M-V": 9.37, "PBE0-D3(BJ)": 9.19, "r²SCAN-D4": 9.11, "B2GP-PLYP-D3(BJ)": 9.2, "CCSD(T)": 9.36}, {"member": "e⁻ + AlMe3(AsH3) → AlMe2(AsH3)⁺ + CH3 + 2 e⁻", "ωB97M-V": 8.83, "PBE0-D3(BJ)": 8.73, "r²SCAN-D4": 8.65, "B2GP-PLYP-D3(BJ)": 8.72, "CCSD(T)": 8.84}, {"member": "e⁻ + GaMe3(AsH3) → GaMe2(AsH3)⁺ + CH3 + 2 e⁻", "ωB97M-V": 8.51, "PBE0-D3(BJ)": 8.39, "r²SCAN-D4": 8.32, "B2GP-PLYP-D3(BJ)": 8.42, "CCSD(T)": 8.55}], "agreement": {"margin": 0.05, "all methods": {"on_each_member's_sign": {"agree": 3, "disagree": 0}, "on_each_pair's_order": {"agree": 3, "disagree": 0}}, "PBE0-D3(BJ) against ωB97M-V": {"on_each_member's_sign": {"agree": 3, "disagree": 0}, "on_each_pair's_order": {"agree": 3, "disagree": 0}, "mean_difference": -0.133, "mean_absolute_difference_as_percent_of_the_mean_size": 1.5, "mean_absolute_difference_in_changes_between_members_as_percent_of_their_mean_size": 9.3}, "r²SCAN-D4 against ωB97M-V": {"on_each_member's_sign": {"agree": 3, "disagree": 0}, "on_each_pair's_order": {"agree": 3, "disagree": 0}, "mean_difference": -0.21, "mean_absolute_difference_as_percent_of_the_mean_size": 2.4, "mean_absolute_difference_in_changes_between_members_as_percent_of_their_mean_size": 9.3}, "B2GP-PLYP-D3(BJ) against ωB97M-V": {"on_each_member's_sign": {"agree": 3, "disagree": 0}, "on_each_pair's_order": {"agree": 3, "disagree": 0}, "mean_difference": -0.123, "mean_absolute_difference_as_percent_of_the_mean_size": 1.4, "mean_absolute_difference_in_changes_between_members_as_percent_of_their_mean_size": 9.3}, "CCSD(T) against ωB97M-V": {"on_each_member's_sign": {"agree": 3, "disagree": 0}, "on_each_pair's_order": {"agree": 3, "disagree": 0}, "mean_difference": 0.0133, "mean_absolute_difference_as_percent_of_the_mean_size": 0.2, "mean_absolute_difference_in_changes_between_members_as_percent_of_their_mean_size": 5.8}}}, {"quantity": "the threshold at 0 K of dissociative attachment, with the electron on what remains, in eV"}]}